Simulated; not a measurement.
{"formula": "NbS2", "space_group": "P1", "property": "Bader charges", "method": {"name": "r²SCAN+rVV10, with Bader's analysis of the density", "program": "our DFT code", "known_error": "In our tests on over 100 crystals, our DFT code's and VASP's mean charges of an element differed by 0.01 e in the median, and by about 0.3 e at most, in perchlorates, where our DFT code's match a calculation with all the electrons."}, "notes": ["Sites are numbered by element in the order of the structure's list, and are given only where an element's atoms differ by 0.05 e or more.", "A Bader charge is not an oxidation state: in a salt it's usually smaller, and in an alloy it also counts how the atoms share the space.", "Our own script averages the atoms' charges, and gives any maximum of the density on a bond between two like atoms of a non-metal or metalloid to those atoms.", "Electrons between the atoms, as in an electride, count as an atom's unless the density has a maximum there.", "The remaining notes are on the crystal's structure and ground state.", "r²SCAN+rVV10 can give a metal moments that are too large, or that the real one lacks, and can choose the wrong order."], "caution": "The crystal's structure or ground state is in some doubt; see the notes after the results.", "values": {"mean_charges_e": {"Nb": 1.8, "S": -0.9}, "charges_of_unlike_sites_e": {"Nb1": 1.83, "Nb2": 1.83, "Nb3": 1.73}, "mean_basin_volumes_Å3": {"Nb": 12.3, "S": 23.6}}, "structure": {"cell": {"a": 3.362, "b": 3.36, "c": 18.369, "alpha": 84.68, "beta": 89.92, "gamma": 60.01}, "sites": [["Nb", "1a", 0, 0, 0], ["Nb", "1a", 0.2126, 0.5554, 0.6661], ["Nb", "1a", 0.446, 0.1077, 0.332], ["S", "1a", 0.519, -0.0554, 0.5823], ["S", "1a", 0.306, 0.3895, 0.9159], ["S", "1a", 0.9067, 0.1658, 0.7502], ["S", "1a", 1.0831, 0.8322, 0.2472], ["S", "1a", 1.1386, 0.7183, 0.417], ["S", "1a", 0.6937, 0.6108, 0.0839]], "relaxed_in": "r²SCAN+rVV10", "starting_structure": "a calculated one from the Materials Project"}, "ground_state": {"method": "r²SCAN+rVV10", "program": "our DFT code", "energy_above_hull_meV_per_atom": 32, "magnetic_order": "antiferromagnetic"}, "notes_on_the_results": {"notes": ["The remaining notes are on the crystal's structure and ground state.", "The crystal's relaxation moved far from the starting structure.", "The crystal's structure is within 0.1 Å of space group R3m.", "The crystal lies 32 meV per atom above another structure of this formula, one from the Materials Project in space group P6_3/mmc."]}, "run_times": {"this_property": ["Our DFT code, r²SCAN+rVV10 single point with Bader charges (36 atoms, 150 k-points, spin-polarised): 18 min on 16 vCPUs (AMD EPYC)."]}}